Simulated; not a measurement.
{"formula": "AgScHfS4", "space_group": "Imma", "property": "elastic stiffness", "method": {"name": "r²SCAN, from the stresses under strains of about 1% with the atoms relaxed, at 0 K", "program": "dft", "known_error": "In our tests of r²SCAN on semiconductors and insulators without moments, the bulk modulus was typically 6% from the measured one (167 crystals), and the shear modulus 4%, mostly too high (57)."}, "notes": ["The constants are the independent ones, in Voigt's notation, with x along a and y in the plane of a and b.", "The first three moduli are a polycrystal's, as Hill's means of Reuss's and Voigt's bounds, and they give the sound speeds and the Debye temperature. The hydrostatic bulk modulus is a single crystal's, in the limit of zero pressure. The minimum conductivity is Cahill's estimate of what vibrations alone would carry in the same solid fully disordered, at high temperature, and isn't the crystal's.", "An elastically stable crystal can still have unstable vibrations.", "The values leave out spin–orbit coupling.", "The remaining notes are on the crystal's structure and ground state.", "r²SCAN puts Cu's and Ag's filled d levels too high, so such a compound's gap is typically 0.6 to 1.1 eV too narrow, and can close."], "structure": {"cell": {"a": 7.532, "b": 7.59, "c": 10.718}, "sites": [["Ag", "4e", 0, 0.25, 0.6216], ["Sc", "4a", 0, 0, 0], ["Hf", "4c", 0.25, 0.25, 0.25], ["S", "8h", 0, 0.021, 0.2432], ["S", "8i", 0.2313, 0.25, 0.0139]], "relaxed_in": "r²SCAN", "starting_structure": "a calculated one from the Alexandria database"}, "values": {"bulk_modulus_GPa": 76.4, "shear_modulus_GPa": 26.5, "young_modulus_GPa": 71.3, "poisson_ratio": 0.34, "elastically_stable": true, "elastic_constants_GPa": {"C11": 126, "C12": 47.0, "C13": 62.3, "C22": 110, "C23": 66.7, "C33": 99.3, "C44": 34.1, "C55": 36.1, "C66": 17.3}, "density_g_per_cm3": 4.98, "hydrostatic_bulk_modulus_GPa": 76.4, "bulk_modulus_bounds_GPa": [76.4, 76.4], "shear_modulus_bounds_GPa": [24.9, 28.2], "universal_anisotropy_index": 0.66, "bulk_over_shear_modulus": 2.88, "young_moduli_along_x_y_z_GPa": [86.8, 65.4, 48.2], "linear_compressibilities_along_x_y_z_per_TPa": [4.0, 4.68, 4.42], "longitudinal_sound_speed_km_per_s": 4.74, "transverse_sound_speed_km_per_s": 2.31, "mean_sound_speed_km_per_s": 2.59, "debye_temperature_K": 276, "minimum_lattice_thermal_conductivity_W_per_m_K": 0.67}, "ground_state": {"method": "r²SCAN", "program": "dft", "energy_above_hull_meV_per_atom": 0, "magnetic_order": "none"}, "run_times": {"this_property": ["r²SCAN relaxation in a fixed cell for the elastic constants, 7 runs (14 atoms, 192 k-points): from 19 s (3 steps) to 79 s (4 steps) on 16 vCPUs (AMD EPYC), summing to 4.1 min.", "r²SCAN single point for the elastic constants (14 atoms, 192 k-points): 23 s on 4 vCPUs (AMD EPYC).", "Together these used 68 vCPU-minutes."]}}